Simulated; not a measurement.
{"formula": "Si3N4", "space_group": "P31c", "property": "point defect", "of": {"defect": "Ba on Si's site", "site": ["Si", "6c", 0.082, 0.5125, 0]}, "method": {"name": "DD-RSH-CAM supercell at one k-point, with the atoms relaxed from where r²SCAN left them after a search in PBEsol, and corrected for its size, with r²SCAN's changes of energy in a larger supercell of 168 atoms", "program": "VASP 6.6.1, with our DFT code for the band gap and the permittivities, and pydefect 0.10.1 for the correction", "known_error": "This sort of defect wasn't checked systematically, but donors' levels deeper than 0.1 eV were 0.4 eV from measured ones on average, and anion vacancies' 0.2 eV; those tests had no larger supercell and no relaxation in the hybrid. This method failed a later check on impurities of many sorts, though it would have passed without the cases in Ge. It missed 6 of 24 measured levels, and we allowed at most a fifth. With each missed one put at a band edge, it was off by 19% of the gap on average, and a guess of mid-gap by 28%. That leaves out 82 more, which it hadn't settled or hadn't been run for. Of the 17 in hosts other than Ge it missed 3, and was off by 14%, against that guess's 25%."}, "notes": ["VASP then relaxed the perfect cell and eight of the defect's structures in DD-RSH-CAM, on the same lattice. The perfect cell's atoms moved by up to 0.02 Å, which gained 0.03 eV, and the defect's structures were given the same moves beforehand. The valence-band top is the perfect cell's highest level, moved by r²SCAN's step from its k-point to the true top. The gap of 7.29 eV is DD-RSH-CAM's by our DFT code on r²SCAN's structure, plus the 0.02 eV by which relaxing widened it at the cell's k-point. DD-RSH-CAM's share of exact exchange falls from 100% at short range to 25% at long range, which is the inverse of the crystal's electronic permittivity, and is half way between at 0.3 Å.", "The remaining notes are on the crystal's structure and ground state.", "The gap in r²SCAN is typically 20 to 30% too narrow, by our tests."], "caution": "Some of these results are doubtful; see the notes after them.", "values": {"host_band_gap_eV": 7.29, "stable_charges": null, "transition_levels": [{"charges": "+4/+3", "above_valence_band_eV": null, "below_conduction_band_eV": null}, {"charges": "+3/+1", "above_valence_band_eV": null, "below_conduction_band_eV": null}, {"charges": "+1/0", "above_valence_band_eV": null, "below_conduction_band_eV": null}, {"charges": "0/-1", "above_valence_band_eV": 3.48, "below_conduction_band_eV": 3.82}, {"charges": "-1/-2", "above_valence_band_eV": 3.7, "below_conduction_band_eV": 3.6}], "capture_of_a_carrier": {"charge_before": -1, "captures": "electron", "zero_phonon_line_eV": 3.6, "relaxation_energy_eV": 1.06, "mean_phonon_energy_meV": 89, "huang_rhys_factor": 11.9, "classical_barrier_to_nonradiative_capture_eV": 1.51, "emission_peak_if_radiative_eV": 2.54, "emission_width_at_300_K_eV": 0.75}}, "structure": {"cell": {"a": 7.752, "c": 5.62}, "sites": [["Si", "6c", 0.082, 0.5125, 0], ["Si", "6c", 0.0863, 0.8329, 0.2921], ["N", "2a", 0, 0, 0.2927], ["N", "2b", "1/3", "2/3", 0.9444], ["N", "6c", 0.0034, 0.6852, 0.0386], ["N", "6c", 0.0455, 0.3902, 0.2727]], "relaxed_in": "r²SCAN", "starting_structure": "a calculated one from the Materials Project"}, "ground_state": {"method": "r²SCAN", "program": "our DFT code", "energy_above_hull_meV_per_atom": 0, "magnetic_order": "none"}, "notes_on_the_results": {"notes": ["Charges from +4 to −2 were calculated, in a supercell of 84 atoms whose images lie 9.6 Å apart. There, at one mean-value k-point, away from Γ, VASP relaxed 108 defect structures with PBEsol, and then, with r²SCAN, the best at each charge that the defect held. A relaxation stops, often at its first step in the second functional, once it is predicted to gain under 4 meV more in the first or 8 meV in the second, and that gain is counted. One that runs out of steps may have up to 50 meV left. The size correction (after Kumagai and Oba) uses a static permittivity of 7.6 to 7.8 by axis. Each of two sites of Si had its own search through the charges. The numbers here are for the site Si1, on which the defect costs least in PBEsol at a charge of −2.", "The study in r²SCAN has these doubts. At a charge of +1, but for the move of the valence-band top to HSE06's, holes are bound hardly more deeply than in the perfect crystal, if at all, and may lie on the host. So that charge isn't counted. By this method a hole also traps itself in the perfect crystal, by perhaps 0.29 eV, so no more than the rest of its depth binds it to the defect. Whether a charge more positive than 0 is stable isn't known, since that turns on an energy that this method can't give. The hybrid started only from its structures, so a level beside a charge of +1 isn't settled here either.", "With r²SCAN, VASP also relaxed the states that are stable or nearly so in a larger supercell, of 168 atoms whose images lie 13.4 Å apart, and corrected them likewise. That changed their energies by +0.30 eV at +4, +0.07 eV at +3, +0.15 eV at +2, −0.05 eV at +1, −0.05 eV at 0, −0.09 eV at −1 and −0.17 eV at −2. DD-RSH-CAM wasn't run in that cell, and its energies at those charges are given the same changes.", "As the Fermi level rises through the gap, the defect's charge seems to go from +4 to +3, then +1, then 0, then −1, then −2. (+4/+3) isn't settled, and came out 0.34 eV above the valence-band top and 6.95 eV below the conduction-band bottom. (+3/+1) isn't settled, and came out 1.10 eV above the valence-band top and 6.19 eV below the conduction-band bottom. It takes more than one electron at once (negative U), and there the charge +2 lies 1.46 eV higher. (+1/0) isn't settled, and came out 1.37 eV above the valence-band top and 5.92 eV below the conduction-band bottom. (0/−1) lies 3.48 eV above the valence-band top and 3.82 eV below the conduction-band bottom. (−1/−2) lies 3.70 eV above the valence-band top and 3.60 eV below the conduction-band bottom.", "Counting from the valence-band top, the study from r²SCAN's energies, in HSE06's gap of 6.1 eV, has (+3/+1) at 0.50 eV; (+1/0) at 0.75 eV; (0/−1) unsettled at 2.29 eV; (−1/−2) at 3.20 eV. That puts (+3/+1) 5.64 eV, (+1/0) 5.39 eV and (−1/−2) 2.94 eV below HSE06's conduction-band bottom. That study's energy at a charge of −1 isn't plain r²SCAN's, whose self-interaction tends to spread a carrier. The trapped hole's energy is taken from its orbital, as calculated in the same structure without that carrier. Not all of that study's levels are settled.", "At a charge of −2, it has 7 N at 2.49 to 2.95 Å and 1 Si at 3.02 Å, where Si had 4 N at 1.74 Å and 1 Si at 2.96 Å (of which 1 N is now 4.16 Å away), and lies 2.3 Å off the site. At a charge of −1, with one unpaired electron and 78% of the atoms' spin on one N, it has 8 N at 2.56 to 3.11 Å and 3 Si at 3.02 to 3.08 Å, where Si had 4 N at 1.74 Å and 3 Si at 2.96 to 3.11 Å (of which 1 N is now 4.24 Å away), and lies 2.3 Å off the site. At a charge of 0, it has 7 N at 2.54 to 2.96 Å and 3 Si at 3.04 to 3.07 Å, where Si had 4 N at 1.74 Å and 3 Si at 2.96 to 3.11 Å (of which 1 N is now 4.88 Å away), and lies 2.3 Å off the site, and one N atom has moved 1.0 Å away from the defect's site, and two N have formed a bond of 1.49 Å. At a charge of +1, with one unpaired electron and 75% of the atoms' spin on one N, it has 8 N at 2.54 to 3.05 Å and 2 Si at 3.04 to 3.08 Å, where Si had 4 N at 1.74 Å and 2 Si at 2.96 to 3.02 Å (of which 1 N is now 4.94 Å away), and lies 2.3 Å off the site, and one N atom has moved 1.0 Å away from the defect's site, and two N have formed a bond of 1.49 Å. At a charge of +3, with one unpaired electron and 76% of the atoms' spin on one N, it has 4 N at 2.50 to 3.01 Å and 1 Si at 3.00 Å, where Si had 4 N at 1.74 Å and 1 Si at 2.96 Å (of which 2 N are now 3.38 to 3.42 Å away), and lies 1.6 Å off the site, and one N atom has moved 2.7 Å off its site, and two N have formed a bond of 1.19 Å.", "The defect's own relaxation in DD-RSH-CAM gained 0.22 eV at +4, 0.09 eV at +3, 0.09 eV at +2, 0.05 eV at +1, 0.04 eV at 0, 0.05 eV at −1 and 0.03 eV at −2. With self-interaction taken out, the study in r²SCAN traps a hole 3.20 eV from the valence-band top, at a charge of −1. Methods can differ by half an eV or more on such a carrier, even on one structure.", "At a charge of −1 the defect can capture an electron from the conduction-band bottom, which frees 3.60 eV. The atoms then move, by 1.5 amu^½ Å in mass-weighted distance, and give 1.06 eV to phonons, so the emission peaks at 2.54 eV. Of that relaxation, 0.19 eV is the correction for the cell's size, mostly for the ions' polarisation beyond it. The motion and its forces are only those within the cell. By the forces that set off that motion, the phonons' mean energy is 89 meV, and so the Huang–Rhys factor is 12. That makes the band 0.72 eV wide at half its height in the cold, and 0.75 eV at 300 K. The two states' parabolas cross 1.5 eV up, which is the classical barrier to capture without light. Any error in DD-RSH-CAM's gap passes into these energies. Stiff modes rule the phonons' mean energy, so the Huang–Rhys factor is a lower bound. This hybrid's light wasn't checked against measurement.", "The levels on the other site are only for information, and are from r²SCAN's energies in the first supercell, counted from HSE06's valence-band top. On Si2 it costs 1.20 eV more in mid-gap, and has (+3/+1) at 0.52 eV; (+1/0) at 0.98 eV; (0/−1) at 1.83 eV; (−1/−2) at 2.58 eV.", "At a charge of −2, −1, 0 and +1 it has moved so far that it is really an interstitial beside a vacancy. This Ba has no valence electron left to give once the defect's charge is −2, so at 0 the further holes are on the host's atoms. Only the nearest neighbours are listed, so longer bonds may be left out. An element's sites are numbered in the order in which the structure lists them.", "The charge −1 is stable by only 0.11 eV, which is within this method's error, so it may not be stable at all.", "Another form of this crystal is 3 meV per atom lower, so this one may be unstable to a distortion that this supercell can't hold.", "This defect has no settled list of stable charges in HSE06 or DD-RSH-CAM, so the functionals aren't compared on those, or on whether it has donor or acceptor levels. Of the levels that can be compared, (−1/−2) differs most: r²SCAN, HSE06 and DD-RSH-CAM put it 52%, 46% and 51% of the way up their gaps, and differ by 6% of the gap. Levels that aren't settled in r²SCAN, HSE06 or DD-RSH-CAM are left out of this comparison, and the functionals may differ more on those. These results aren't independent: each hybrid starts from r²SCAN's structures and spins and tries no other charge, and r²SCAN takes HSE06's band edges.", "Across a series of dopants on Si's site in this crystal, r²SCAN, HSE06 and DD-RSH-CAM mostly agree on the trend of the levels that all three give as values. Among 11 dopants, 38 pairs of those levels have the same charges and lie at least 5% of the gap apart in some functional, and all three put 37 of these pairs in the same order. That leaves out any level that one of them doesn't settle, on which they may agree less. On whether a dopant can turn positive, negative, both or neither anywhere in the gap, they agree for 6 of the 7 whose stable charges all three give."]}, "run_times": {"this_property": ["Our DFT code, r²SCAN DFPT permittivity and Born charges with their ground state (28 atoms, 36 k-points, further k-points of its own for the field's response): 18 s on 16 vCPUs (AMD EPYC).", "Our DFT code, RPA@r²SCAN dielectric matrix at one q-point with its ground state (28 atoms, 2 k-points, 1,220 empty bands, 150 eV screening cutoff): 26 s on 16 vCPUs (AMD EPYC).", "Our DFT code, DD-RSH-CAM single point (28 atoms, 24 k-points): 44 s on 16 vCPUs (AMD EPYC).", "Our DFT code, DD-RSH-CAM's screened stand-in single point with band energies (28 atoms, 24 k-points, bands at 1 k-point): 56 s on 16 vCPUs (AMD EPYC).", "Our DFT code, r²SCAN single point (28 atoms, 36 k-points): 8 s on 4 vCPUs (AMD EPYC).", "Our DFT code, HSE06 single point with band energies (28 atoms, 24 k-points, bands at 1 k-point): 51 s on 16 vCPUs (AMD EPYC).", "Our DFT code, r²SCAN single point with band energies (28 atoms, 80 k-points, bands at 4 k-points): 10 s on 4 vCPUs (AMD EPYC).", "Our DFT code, r²SCAN DFPT Γ-point phonons, permittivity and Born charges with their ground state (28 atoms, 36 k-points, further k-points of its own for the field's response): 52 s on 16 vCPUs (AMD EPYC).", "pydefect, finite-size charge corrections, 120 runs: 1 to 7 s each on 4 vCPUs, summing to 4.8 min.", "Its runs, timed or not, include those on the perfect crystal, and the semilocal search for the defect's structures."]}}